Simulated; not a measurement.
{"formula": "CdSe", "space_group": "F-43m", "property": "the elastic constants, and the bulk, shear and Young's moduli", "method": {"name": "small strains, starting from the crystal as relaxed in r²SCAN+D3", "program": "our DFT code", "run_in": "r²SCAN+D3", "as_run": ["Our DFT code strained the relaxed crystal, in r²SCAN+D3."], "in_general": "The cell is strained slightly along each independent direction, its atoms are relaxed, and the elastic constants are read from the stresses, in the ground state's own method and magnetic order. The moduli are Hill's means for a dense polycrystal at 0 K. They say how a perfect crystal gives at first, and nothing of when it yields or breaks. Our DFT code, VASP or ABINIT gives the forces and stresses, and our own scripts fit the constants to them. Outside our DFT code they also relax the atoms, and they correct VASP's stress for its cutoff."}, "notes": ["Our DFT code strained the relaxed crystal, in r²SCAN+D3."], "structure": {"cell": {"a": 6.101}, "sites": [["Cd", "4a", 0, 0, 0], ["Se", "4c", 0.25, 0.25, 0.25]], "relaxed_in": "r²SCAN+D3", "starting_structure": "a calculated one from the Materials Project"}, "values": {"bulk_modulus_in_GPa": 54, "shear_modulus_in_GPa": 15, "Young's_modulus_in_GPa": 41}, "notes_on_the_results": {"notes": ["Elastic constants in GPa (atoms relaxed under strains of about 1%): C₁₁ = 64.6, C₁₂ = 48.4, C₄₄ = 22.2.", "A polycrystal, by Hill's mean: bulk modulus 53.8 GPa, shear modulus 14.8 GPa, Young's modulus 40.7 GPa, Poisson's ratio 0.37."]}, "run_times": {"this_calculation": ["Our DFT code, r²SCAN+D3 relaxation in a fixed cell for the elastic constants, 2 runs (2 atoms, 7×7×7 k-mesh, 3 steps): 7 s each on 4 vCPUs (AMD EPYC)."]}}